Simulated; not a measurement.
{"material": "amorphous CaMgO₂ on monolayer MoS₂", "family": "amorphous insulators on monolayer channels", "design": {"channel": "MoS2", "host": "Ca", "guest": "Mg", "share": 0.5, "nitrogen": 0}, "what": "band alignment of amorphous CaMgO₂ and monolayer MoS₂, as the mean of 16 stacks", "method": "A stack is periodic, with one perfect trigonal prismatic sheet of 12 formula units between the two faces of a film of the insulator. The film was melted and quenched alone by the learned potential PET-MAD, with every mass set to 25 u, and four hydrogens on each face, which extra anions balance (two H₂O in an oxide). Restraints kept it within 21 Å, the anions apart, and each hydrogen on an anion near its face. That potential, with D3's dispersion, laid the sheet on the film and set the stack's height. Then r²SCAN+rVV10 relaxed its atoms for up to about eight steps at Γ, and r²SCAN at one other k-point lined up the sheet and the film's middle by the potentials at their atoms. The insulator's edges are medians over 6 cells of the glass alone, which PET-MAD quenched and r²SCAN relaxed. They are from PBE0 with 1/ε∞ of exact exchange, in one snapshot of PET-MAD's zero-point and 300 K vibrations. The sheet is cut from the 2H crystal, as r²SCAN+rVV10 relaxes that. Its edges are the free sheet's in HSE06, each moved as spin–orbit coupling moves r²SCAN's. The code is our DFT code, but for the crystal, the spin–orbit shifts and the glass's ε∞, which are VASP's. The optical permittivity is from r²SCAN in VASP.", "check_against_measurements": {"summary": "This method failed its check, against 20 barriers for holes by photoemission on MoS₂ and WS₂ of one or more layers. A change of insulator was 1.31 eV off (root mean square), where 0.5 was allowed and predicting no change gives 1.28. The values were 1.0 eV off, and the worst, one each of TiO₂ and ZnO, 2.5 eV. Three changes of channel on silica were 0.95 eV off, against 0.57. Six conduction edges by internal photoemission were from 0.4 eV too low to 1.4 eV too high. These figures are from before hydrogen was tethered to the anions in the melt. The channel's gap, which the barrier for electrons subtracts, is unchecked, as are the density, the permittivity and the bonds.", "properties": {}}, "caveats": ["The barriers rest on the dipoles of the film's faces, which the potential and the assumed amount of hydrogen set, and the standard errors leave that out. The potential feels no long-range field, and nothing keeps a film unpolarised. So a stack's barriers are for the film's middle, between faces whose own can differ by 2 eV. An insulator that is grown on a sheet may meet it quite differently, and its screening of the sheet's gap isn't included.", "A stack has a gap if r²SCAN gives it over 0.3 eV at its one k-point. The others are averaged in, and the mean is unsound if they are the majority.", "By our own rule, a cell is partly crystallised if its cations' strongest Bragg peak is over half a perfect crystal's. Glassy ones have 0.15 to 0.4 of it, and some lie between.", "The hybrid's gaps of these glasses can miss those of real films by about 2 eV either way. Silica's is 9.9 eV against a measured 8.9 (Afanas'ev and Stesmans, 2000).", "The quick quench leaves defects in some films, such as molecules of water, or silicon with under four anions."], "percent_of_stacks_with_a_gap": 50.0, "channel_gap_ev": 2.088, "values": {"electron_barrier_ev": 3.368, "hole_barrier_ev": -0.182, "insulator_gap_ev": 5.274, "density_g_cm3": 2.83, "optical_permittivity": 3.084}, "standard_errors_of_sampling": {"electron_barrier_ev": 0.096, "hole_barrier_ev": 0.06, "insulator_gap_ev": 0.081, "density_g_cm3": 0.038, "optical_permittivity": 0.027}, "standard_deviation_between_stacks_ev": 0.211, "with_the_glass_edges_from": {"r2scan": {"electron_barrier_ev": 2.716, "hole_barrier_ev": -1.732}, "hse06": {"electron_barrier_ev": 2.911, "hole_barrier_ev": -0.977}, "dielectric_dependent_pbe0_at_rest": {"electron_barrier_ev": 3.426, "hole_barrier_ev": -0.097}}, "partly_crystallised_but_counted_with_the_rest": {"stacks": "0 of 16", "cells_of_the_glass": "0 of 6"}, "estimate_for_four_sheets": {"how": "No such stack was calculated. Four free sheets' edges are placed by the potentials at their outermost sheet's atoms, in the monolayer's line-up. They are from a 6×6 k-mesh, which can widen the gap by about 0.1 eV.", "electron_barrier_ev": 3.376, "hole_barrier_ev": 0.358, "channel_gap_ev": 1.541}, "definitions": "The barrier for holes is the channel's valence edge less the insulator's, and that for electrons is the insulator's conduction edge less the channel's. By our own rule, the glass's valence edge passes over one filled level for every 20 anions, which in oxides usually puts it 0.2 to 0.7 eV under the highest, and with nitrogen can put it further. Its conduction edge passes over up to as many empty levels that are spread over fewer than ten atoms.", "run_times": ["r²SCAN and HSE06 on the channel in our DFT code, 2 runs (3 to 12 atoms): 8 to 30 s each on 16 vCPUs (AMD EPYC, Intel Xeon).", "melt, quench and vibrations of the glass with PET-MAD, 6 runs (120 atoms): 2,224 to 3,639 s each on 4 vCPUs (AMD EPYC).", "r²SCAN relaxation of the glass in our DFT code, 6 runs (120 atoms): 100 to 439 s each on 16 vCPUs (AMD EPYC, Intel Xeon).", "levels of the glass in our DFT code, once with HSE06 and twice with dielectric-dependent PBE0, 6 runs (120 atoms): 294 to 620 s each on 16 vCPUs (AMD EPYC).", "melt and quench of the film with PET-MAD, 16 runs (144 atoms): 1,894 to 3,994 s each on 4 vCPUs (AMD EPYC).", "relaxation of the sheet on the film with PET-MAD and D3, 16 runs (180 atoms): 524 to 746 s each on 4 vCPUs (AMD EPYC).", "r²SCAN+rVV10 relaxation of the stack in our DFT code, 16 runs (180 atoms): 77 to 166 s each on 16 vCPUs (AMD EPYC)."]}